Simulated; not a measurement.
{"material": "amorphous SiO₂/largely crystalline HfO₂ with an oxide layer of 50% Dy and 50% Ti", "family": "dipole layers between amorphous silica and largely crystalline hafnia", "design": {"dopant": "Dy", "codopant": "Ti", "share": 50}, "added_cations_1e14_per_cm2": {"Dy": 3.63, "Ti": 3.63}, "method": "Learned potentials made this structure. NEP89 quenched the two films, and PET-MAD relaxed them, and then, with every mass set to 25 u, melted the middle of the stack at 5000 K, held it at 3200 K for 4.5 ps, cooled it to 1400 K in 9 ps and then to 100 K, and relaxed it. r²SCAN in our DFT code at 500 eV (PAW, Γ point, dipole correction) then relaxed it for up to 12 steps, towards 0.12 eV/Å. Atoms tagged 0 stayed where the potentials put them, and those tagged 2 moved as one body. The undoped stacks' and crystalline oxides' values were calculated beforehand in our DFT code, with the same PAW files. A threshold shift is the vacuum step of a blank, which is the same stack with a layer of HfO₂, less this stack's. The learned potential is poor for open 4f shells, so it melted Y in place of Dy, and only the DFT relaxation tells the two apart. There Dy is trivalent, with its 4f electrons held in the core, so their levels are left out of the gap.", "check_against_measurements": "This method missed its check: for six elements, differences between mean shifts were 0.32 V off, where 0.25 was allowed and predicting no change gives 0.44. That supports a large change's direction, and not its size. The other quantities are unchecked. Measured with Dy alone, in other stacks: about −0.25 V from a 1 nm cap, of which an unknown share reached the interface (Van Elshocht et al., Journal of Vacuum Science and Technology B 27, 209, 2009). Measured with Ti alone, in other stacks: about +0.25 V for 1 nm of its oxide (Maeng et al., Applied Physics Letters 96, 082905, 2010).", "limits": "There is no silicon channel, gate metal or fixed charge, and the layer was put at the interface by hand. The potentials have no explicit long-range electrostatics. PET-MAD's energies favour large dipoles more than r²SCAN's do, so it probably exaggerates differences between layers. The slab's free faces can set its gap. The melt's height is fixed by an assumed volume for each oxide, which the added thickness mostly repeats.", "note": "This is one small glass. Its step scatters from glass to glass by 0.6 to 1.2 V, depending on the layer, so only the mean of many is a prediction. A state's shares are as our DFT code divides it among the atoms, and another division would give other shares.", "caution": "Some of these results are doubtful; see the notes after them.", "zero_of_the_shifts": "The blank only adds HfO₂ to HfO₂, which should shift nothing, yet its vacuum step lies 0.26 ± 0.05 V from that of the stack with no layer, for an unknown cause. So the zero of these shifts is unsure by about that much, and those from the blank were mostly more negative than the measured ones. This layer's mean shift is negative from the blank and positive from the stack with no layer, so the calculation doesn't show which way it moves a threshold.", "threshold_shift_of_all_cells_V": {"mean": -0.219, "standard_error": 0.068, "cells": 127, "mean_from_the_stack_with_no_layer": 0.053}, "r2SCAN": {"vacuum_step_hafnia_less_silica_eV": -1.287, "slab_gap_eV": 3.477, "highest_filled_state_shares": {"O": 0.92, "Si": 0.0, "Hf": 0.03, "Dy": 0.02, "Ti": 0.02}, "lowest_empty_state_shares": {"O": 0.21, "Si": 0.01, "Hf": 0.04, "Dy": 0.0, "Ti": 0.74}, "threshold_shift_V": -0.13, "largest_force_left_eV_per_angstrom": 0.105, "dopants": {"Dy": {"effective_coordination_number": 5.69, "oxygen_bond_angstrom": 2.281, "share_of_its_oxygens_on_Si": 0.45, "share_of_its_oxygens_on_Hf": 0.64}, "Ti": {"effective_coordination_number": 4.29, "oxygen_bond_angstrom": 1.875, "share_of_its_oxygens_on_Si": 0.2, "share_of_its_oxygens_on_Hf": 0.75}}, "Si_O_Si_bridges": 40, "oxygens_on_one_Si": 16, "O_O_bonds": 0}, "structure_from_the_learned_potentials": {"cell_angstrom": [10.5, 10.5, 29.0], "elements": "O O O O O O Si O O O O O Si Si O O Si O O Si O O Si Si O O O Si O Si Si O O O O O Si O O O Si O O Si Si Si O Si Si Si Si Si O O Si Si O O O O O Si O O Si O O O O O O O Hf O Hf Hf O Hf Hf Hf O Hf O O O O O O O Hf Hf O Hf Hf O O O O Hf O O O Hf O O O O Hf O O O O O Hf O O O Hf Hf Hf O Hf O O O Hf Hf O O O O O O O O O O Hf Hf O O O Hf O O O Dy O Dy O O O O Ti Ti O Ti Dy Ti O Dy O O O O O", "tags": "1101110100001111010000111111010101100110101000101111100111111001100000012111212122221221212121112122112121121112211121111222212211221222212111221111111111111111111111", "positions_angstrom": [[7.874, 4.064, 11.29], [3.418, 0.163, 13.218], [5.738, 10.232, 6.239], [3.569, 6.104, 13.248], [0.471, 6.138, 15.726], [4.504, 2.262, 10.31], [6.43, 6.566, 7.467], [1.645, 6.162, 11.503], [1.25, 0.537, 7.352], [0.655, 1.933, 5.231], [3.642, 8.702, 6.677], [6.142, 5.999, 8.989], [5.235, 5.33, 19.277], [4.864, 6.364, 9.903], [10.078, 1.24, 8.994], [5.4, 3.576, 12.283], [0.728, 7.141, 7.868], [2.236, 1.898, 9.367], [9.621, 7.134, 5.321], [8.644, 1.46, 8.206], [10.139, 5.967, 7.625], [3.02, 0.403, 5.559], [5.005, 6.834, 12.993], [10.36, 1.12, 12.351], [7.182, 2.637, 14.03], [9.576, 10.251, 12.131], [8.544, 5.708, 16.687], [2.311, 5.227, 12.635], [0.461, 9.756, 5.126], [9.356, 8.793, 12.798], [0.999, 1.764, 8.388], [5.266, 8.32, 13.628], [2.16, 6.698, 7.215], [0.93, 7.502, 9.447], [7.198, 1.392, 11.38], [4.944, 6.432, 6.752], [1.363, 0.512, 5.735], [7.958, 2.525, 9.199], [7.723, 8.652, 12.869], [7.773, 0.113, 7.98], [3.637, 1.105, 9.516], [8.379, 9.39, 5.809], [9.999, 7.737, 11.708], [7.14, 9.61, 6.866], [4.124, 10.233, 6.616], [3.674, 7.267, 7.388], [2.854, 3.829, 11.969], [10.28, 2.947, 6.216], [0.978, 7.563, 11.069], [6.73, 8.941, 14.14], [2.526, 10.251, 11.887], [8.175, 2.537, 10.822], [4.193, 4.91, 10.111], [0.056, 8.493, 7.272], [9.87, 8.713, 5.82], [4.252, 3.68, 11.147], [1.381, 0.881, 11.833], [1.927, 8.764, 11.697], [6.177, 5.92, 13.699], [7.337, 8.141, 15.409], [1.185, 4.75, 13.66], [9.252, 5.818, 6.269], [8.962, 2.128, 6.754], [5.208, 6.962, 11.367], [10.5, 4.936, 14.753], [9.746, 4.379, 5.625], [3.961, 7.389, 8.983], [6.796, 8.162, 7.53], [7.65, 5.815, 6.674], [4.055, 0.388, 8.11], [0.745, 3.134, 7.532], [3.582, 10.446, 10.65], [5.131, 6.636, 22.344], [6.646, 4.911, 18.582], [7.372, 4.403, 13.122], [6.929, 3.069, 19.768], [5.13, 2.752, 23.817], [6.96, 8.364, 19.665], [3.38, 4.048, 23.447], [3.208, 0.338, 15.248], [1.631, 2.753, 23.819], [6.882, 9.299, 23.445], [10.381, 0.269, 22.059], [6.88, 2.798, 21.863], [2.844, 7.472, 18.061], [5.133, 8.004, 23.815], [5.13, 10.445, 23.869], [4.729, 10.134, 16.472], [3.379, 2.798, 21.862], [10.313, 8.257, 19.764], [3.381, 9.299, 23.445], [8.668, 9.497, 19.911], [6.878, 4.048, 23.447], [10.423, 3.254, 19.691], [5.129, 6.746, 20.047], [10.348, 1.873, 18.184], [3.381, 0.27, 22.055], [5.155, 1.586, 20.187], [8.629, 6.635, 22.345], [10.384, 8.049, 21.858], [8.515, 1.66, 20.105], [6.696, 1.947, 17.985], [10.381, 9.296, 23.446], [5.148, 4.12, 20.383], [3.382, 5.521, 22.058], [6.888, 9.95, 18.223], [3.706, 2.119, 18.016], [1.63, 6.634, 22.343], [5.921, 3.862, 16.125], [7.266, 7.295, 18.084], [10.412, 3.537, 15.645], [8.631, 8.004, 23.816], [8.63, 10.445, 23.874], [5.089, 0.369, 18.519], [8.589, 4.192, 19.928], [2.566, 8.975, 15.517], [10.382, 2.796, 21.865], [6.663, 1.876, 15.759], [8.603, 0.5, 18.418], [3.373, 3.102, 19.796], [8.602, 1.202, 16.282], [5.132, 1.385, 22.344], [3.382, 8.048, 21.86], [1.63, 5.194, 23.87], [5.13, 5.194, 23.872], [3.079, 8.419, 19.81], [1.631, 1.385, 22.347], [8.632, 2.754, 23.82], [3.184, 9.998, 18.33], [10.246, 4.628, 18.267], [8.627, 5.194, 23.873], [6.879, 5.521, 22.057], [1.394, 9.564, 19.961], [6.884, 8.049, 21.859], [1.63, 8.003, 23.814], [6.883, 0.273, 22.057], [1.632, 10.444, 23.872], [1.395, 0.466, 18.427], [10.38, 4.048, 23.449], [10.256, 9.791, 17.923], [5.052, 9.268, 19.805], [2.728, 4.245, 16.155], [8.633, 1.386, 22.348], [10.378, 5.521, 22.059], [1.721, 1.687, 20.088], [4.017, 4.796, 18.314], [6.511, 6.121, 16.181], [10.006, 8.653, 14.245], [9.497, 7.775, 16.123], [6.482, 0.069, 14.367], [4.535, 1.939, 15.335], [4.599, 7.025, 16.156], [10.211, 7.102, 18.164], [8.708, 5.732, 18.503], [4.136, 3.437, 16.624], [1.568, 1.032, 16.27], [10.344, 1.786, 15.727], [1.629, 5.613, 17.711], [3.753, 8.417, 16.71], [1.589, 7.013, 20.266], [5.642, 1.355, 12.673], [1.758, 4.202, 19.647], [8.636, 6.909, 20.223], [9.666, 2.289, 11.487], [9.049, 5.06, 13.995], [10.432, 1.447, 13.961]]}, "structure_after_r2SCAN": {"cell_angstrom": [10.5, 10.5, 29.0], "elements": "O O O O O O Si O O O O O Si Si O O Si O O Si O O Si Si O O O Si O Si Si O O O O O Si O O O Si O O Si Si Si O Si Si Si Si Si O O Si Si O O O O O Si O O Si O O O O O O O Hf O Hf Hf O Hf Hf Hf O Hf O O O O O O O Hf Hf O Hf Hf O O O O Hf O O O Hf O O O O Hf O O O O O Hf O O O Hf Hf Hf O Hf O O O Hf Hf O O O O O O O O O O Hf Hf O O O Hf O O O Dy O Dy O O O O Ti Ti O Ti Dy Ti O Dy O O O O O", "tags": "1101110100001111010000111111010101100110101000101111100111111001100000012111212122221221212121112122112121121112211121111222212211221222212111221111111111111111111111", "positions_angstrom": [[7.605, 3.932, 11.27], [3.159, 0.002, 13.088], [5.738, 10.232, 6.239], [3.288, 5.905, 13.147], [0.143, 5.81, 15.631], [4.419, 2.082, 10.386], [6.43, 6.566, 7.467], [1.334, 5.977, 11.448], [1.25, 0.537, 7.352], [0.655, 1.933, 5.231], [3.642, 8.702, 6.677], [6.142, 5.999, 8.989], [4.754, 4.904, 19.137], [4.804, 6.258, 9.854], [10.073, 1.258, 8.993], [5.144, 3.468, 12.294], [0.728, 7.141, 7.868], [2.223, 1.909, 9.363], [9.621, 7.134, 5.321], [8.644, 1.46, 8.206], [10.139, 5.967, 7.625], [3.02, 0.403, 5.559], [4.727, 6.638, 12.958], [10.09, 0.887, 12.26], [6.889, 2.439, 13.967], [9.263, 10.05, 12.001], [8.096, 5.351, 16.526], [2.043, 5.023, 12.528], [0.461, 9.756, 5.126], [9.035, 8.598, 12.691], [0.999, 1.764, 8.388], [4.942, 8.132, 13.569], [2.16, 6.698, 7.215], [0.867, 7.473, 9.442], [6.96, 1.267, 11.314], [4.944, 6.432, 6.752], [1.363, 0.512, 5.735], [7.874, 2.47, 9.182], [7.401, 8.466, 12.777], [7.773, 0.113, 7.98], [3.546, 1.0, 9.513], [8.379, 9.39, 5.809], [9.731, 7.571, 11.605], [7.14, 9.61, 6.866], [4.124, 10.233, 6.616], [3.674, 7.267, 7.388], [2.632, 3.701, 11.768], [10.28, 2.947, 6.216], [0.743, 7.415, 11.05], [6.415, 8.729, 14.063], [2.272, 10.075, 11.778], [7.953, 2.417, 10.807], [4.165, 4.762, 9.983], [0.056, 8.493, 7.272], [9.87, 8.713, 5.82], [4.09, 3.571, 11.074], [1.095, 0.671, 11.685], [1.698, 8.574, 11.723], [5.891, 5.737, 13.69], [6.991, 7.888, 15.322], [0.947, 4.458, 13.546], [9.252, 5.818, 6.269], [8.962, 2.128, 6.754], [5.041, 6.773, 11.358], [10.237, 4.622, 14.618], [9.746, 4.379, 5.625], [3.961, 7.389, 8.983], [6.796, 8.162, 7.53], [7.65, 5.815, 6.674], [4.055, 0.388, 8.11], [0.745, 3.134, 7.532], [3.316, 10.268, 10.533], [4.63, 6.171, 22.164], [6.168, 4.493, 18.455], [7.08, 4.22, 13.094], [6.457, 2.654, 19.612], [4.63, 2.287, 23.637], [6.468, 7.964, 19.51], [2.88, 3.583, 23.267], [2.791, 0.063, 15.094], [1.13, 2.287, 23.64], [6.381, 8.834, 23.265], [9.88, -0.196, 21.879], [6.38, 2.333, 21.683], [2.343, 7.104, 17.856], [4.633, 7.539, 23.635], [4.63, 9.979, 23.689], [4.24, 9.756, 16.294], [2.878, 2.332, 21.682], [9.823, 7.816, 19.605], [2.88, 8.833, 23.265], [8.201, 9.076, 19.722], [6.378, 3.583, 23.267], [9.937, 2.818, 19.531], [4.628, 6.317, 19.902], [9.882, 1.445, 18.028], [2.88, -0.195, 21.875], [4.662, 1.149, 20.015], [8.128, 6.169, 22.165], [9.884, 7.583, 21.678], [8.03, 1.226, 19.928], [6.256, 1.558, 17.82], [9.88, 8.831, 23.266], [4.657, 3.688, 20.232], [2.881, 5.056, 21.878], [6.404, 9.552, 18.068], [3.304, 1.738, 17.842], [1.13, 6.169, 22.163], [5.476, 3.594, 16.001], [6.736, 6.888, 17.953], [10.075, 3.216, 15.484], [8.131, 7.538, 23.636], [8.13, 9.98, 23.694], [4.608, -0.042, 18.337], [8.115, 3.763, 19.788], [2.104, 8.71, 15.254], [9.881, 2.331, 21.685], [6.297, 1.612, 15.646], [8.129, 0.077, 18.233], [2.895, 2.662, 19.627], [8.21, 0.876, 16.134], [4.631, 0.92, 22.164], [2.881, 7.582, 21.68], [1.13, 4.729, 23.69], [4.63, 4.729, 23.692], [2.596, 7.991, 19.626], [1.13, 0.919, 22.167], [8.132, 2.288, 23.64], [2.703, 9.593, 18.16], [9.76, 4.184, 18.102], [8.126, 4.729, 23.693], [6.379, 5.055, 21.877], [0.899, 9.118, 19.787], [6.384, 7.584, 21.679], [1.13, 7.537, 23.634], [6.383, -0.193, 21.877], [1.131, 9.978, 23.692], [0.902, 0.022, 18.262], [9.879, 3.583, 23.269], [9.774, 9.352, 17.698], [4.555, 8.847, 19.622], [2.276, 3.88, 16.031], [8.132, 0.92, 22.168], [9.878, 5.055, 21.879], [1.253, 1.239, 19.911], [3.525, 4.421, 18.179], [6.048, 5.852, 16.079], [9.654, 8.439, 14.148], [9.135, 7.429, 15.966], [6.169, -0.145, 14.295], [4.186, 1.612, 15.205], [4.113, 6.723, 15.929], [9.739, 6.664, 18.016], [8.25, 5.31, 18.337], [3.71, 3.098, 16.477], [1.162, 0.698, 16.19], [9.965, 1.462, 15.632], [1.172, 5.209, 17.635], [3.219, 8.08, 16.491], [1.11, 6.553, 20.066], [5.374, 1.211, 12.592], [1.271, 3.754, 19.494], [8.147, 6.476, 20.051], [9.416, 2.142, 11.512], [8.809, 4.843, 13.865], [10.197, 1.091, 13.882]]}, "notes_on_the_results": {"known_limit": "Where our DFT code holds a lanthanide's 4f shell in the core, it uses pslibrary's PAW files with an added f projector. That projector was set by agreement with VASP, so a repeat in VASP isn't wholly independent. "}, "run_times": ["melt and quench of 2 cells with the learned potential PET-MAD, 64 runs (166 atoms): 2,446 to 5,198 s each on 4 vCPUs (AMD EPYC, Intel Xeon).", "r²SCAN relaxation in our DFT code, 127 runs (166 atoms): 114 to 1,018 s each on 16 vCPUs (AMD EPYC, Intel Xeon).", "HSE06 single point in our DFT code, 4 runs (166 atoms): 541 to 1,932 s each on 16 vCPUs (AMD EPYC, Intel Xeon)."]}